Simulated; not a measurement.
{"formula": "Li2GdIO6", "space_group": "R-3", "property": "band gap and magnetic moments under pressure", "method": {"name": "r²SCAN, from cells of slightly less and more volume with the shape and atoms relaxed, at 0 K", "program": "dft", "known_error": "In our tests of r²SCAN on nine mostly stiff crystals without moments, the gap's dE/d ln V was on average 1.0 eV from the measured one and its dE/dP 7 meV per GPa, though a soft crystal's error per GPa can be many times that, and those tests say nothing of a magnet's slopes."}, "notes": ["The slopes leave out spin–orbit coupling, which can change them.", "The remaining notes are on the crystal's structure and ground state.", "The gap in r²SCAN is typically 20 to 30% too narrow, by our tests.", "r²SCAN can choose the wrong magnetic order, or give one to a crystal that really has none."], "caution": "The crystal's structure or ground state is in some doubt; see the notes after the results.", "structure": {"cell": {"a": 5.149, "c": 15.444}, "sites": [["Li", "6c", 0, 0, 0.1975], ["Gd", "3a", 0, 0, 0], ["I", "3b", 0, 0, 0.5], ["O", "18f", 0.0175, 0.3087, 0.569]], "relaxed_in": "r²SCAN", "starting_structure": "a guess, made by putting other elements into another crystal's structure, and relaxing or resizing it with learned potentials"}, "values": {"gap_slope_with_pressure_meV_per_GPa": 36.8, "gap_slope_with_log_volume_eV": -4.13, "least_direct_gap_slope_with_log_volume_eV": -5.43, "log_moment_slope_with_log_volume": 0.01, "hydrostatic_bulk_modulus_GPa": 112}, "ground_state": {"method": "r²SCAN", "program": "dft", "energy_above_hull_meV_per_atom": 0, "band_gap_eV": 3.5, "band_gap_with_spin_orbit_eV": 3.5, "magnetic_order": "ferromagnetic", "kind_of_order_is_decided_in_this_method": false}, "notes_on_the_results": {"notes": ["With 2% less and more volume (steps of 0.02 in ln V), and the shape and atoms relaxed, in the same magnetic order, the pressure changes by +2.35 and −2.14 GPa, which is a bulk modulus of 112 GPa. Each 1% of volume changes a by 0.35% and c by 0.29%.", "The r²SCAN gap changes by +84 meV when squeezed and by −82 meV when stretched, so dE/d ln V is −4.13 eV and dE/dP is 36.8 meV per GPa.", "The least direct gap changes by +110 meV when squeezed and by −107 meV when stretched, so its dE/d ln V is −5.43 eV and its dE/dP is 48.4 meV per GPa.", "The integral of the spin density's size, which is 0.70 μB per atom, changes by −0.03% when squeezed and by +0.03% when stretched, so d ln m/d ln V is 0.01. The net moment doesn't change.", "The remaining notes are on the crystal's structure and ground state.", "The magnetic order is undecided, since the lowest states are too close to rank with confidence.", "The gap depends on the order: in r²SCAN and on the same k-points, another state, with opposed spins and no net moment, has a gap that is 0.16 eV wider."]}, "run_times": {"this_property": ["r²SCAN relaxation in a fixed cell, 5 runs (10 atoms, 7×7×7 k-mesh, spin-polarised): from 6 s to 12 s (both of those: 4 steps) on 16 vCPUs (AMD EPYC), summing to 42 s.", "r²SCAN single point with band energies, 3 runs (10 atoms, 7×7×7 k-mesh, bands at 54 k-points, spin-polarised): 9 to 17 s each on 16 vCPUs (Intel Xeon), summing to 39 s.", "Together these used 22 vCPU-minutes."]}}